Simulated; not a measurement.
{"formula": "YAu2Ge", "space_group": "Cmcm", "property": "plasma frequency and Fermi velocity", "method": {"name": "r²SCAN", "program": "The DFT code and BoltzTraP2 26.3.1", "known_error": "In our tests on 28 metals, its plasma frequencies missed the measured ones by 13% in the median and were mostly too high, most of all in the magnets Fe and FeSn, at 1.7 and 2.6 times the measured."}, "notes": ["BoltzTraP2 interpolated the bands from 1540 irreducible k-points. The sums over the Fermi surface are at 300 K, without spin–orbit coupling. The plasma frequency is Drude's, unscreened. All electrons are taken to have one mean free path λ, which isn't calculated. Correlations that make electrons heavier are left out."], "caution": "The crystal's structure or ground state is in some doubt; see the notes after the results.", "values": {"plasma_frequency_eV": 3.71, "rms_fermi_velocity_1e5_m_per_s": 5.27, "resistivity_times_mean_free_path_1e-16_ohm_m2": 20.5, "lowest_plasma_frequency_eV": 2.89, "highest_plasma_frequency_eV": 4.81, "resistivity_times_mean_free_path_along_best_axis_1e-16_ohm_m2": 13.2, "resistivity_times_mean_free_path_along_worst_axis_1e-16_ohm_m2": 31.1}, "structure": {"cell": {"a": 4.183, "b": 10.563, "c": 7.184}, "sites": [["Y", "4c", 0, 0.0672, 0.25], ["Au", "8f", 0, 0.3715, 0.051], ["Ge", "4c", 0, 0.7795, 0.25]], "relaxed_in": "r²SCAN", "starting_structure": "a calculated one from the Alexandria database"}, "ground_state": {"method": "r²SCAN", "program": "dft", "energy_above_hull_meV_per_atom": 31, "magnetic_order": "none"}, "notes_on_the_results": {"notes": ["The plasma frequency is 4.81 eV along a, 3.14 along c and 2.89 along b, with a root mean square of 3.71. On their own k-mesh, these sums have 0.38 states per eV and atom at the Fermi level.", "The resistivity times λ is 13.2 × 10⁻¹⁶ Ω m² along a, 26.3 along c and 31.1 along b, with a harmonic mean of 20.5.", "The remaining notes are on the crystal's structure and ground state.", "The crystal lies 31 meV per atom above another structure of this formula, one built by analogy with a form of CaAu₂Ge, in space group Pnma."]}, "run_times": {"this_property": ["r²SCAN single point with band energies (8 atoms, 288 k-points, bands at 102 k-points): 18 s on 4 vCPUs (AMD EPYC).", "r²SCAN single point with band energies, 7 runs (8 atoms, 288 k-points): from 13 s (bands at 605 k-points) to 17 s (bands at 320 k-points) on 16 vCPUs (AMD EPYC), summing to 1.7 min.", "BoltzTraP2, band interpolation and Boltzmann transport, 4 runs (8 atoms, 4 bands): from 4 s (102 irreducible k-points) to 14 s (1,540 irreducible k-points) on 4 vCPUs (Intel Xeon), summing to 28 s.", "Together these used 31 vCPU-minutes."]}}